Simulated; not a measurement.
{"step": "AlH(MeCp)* → AlH* + (MeCp)*", "abbreviations": {"MeCp": "methylcyclopentadienyl, C6H7"}, "face": "D0₂₃-ZrAl₃(110)", "about": "Part of a network of reactions for the thermal atomic layer deposition of ZrAl3 on itself. The slab was cut from the crystal at rev-vdW-DF2's lattice (a = 4.007, c = 17.296 Å), and is 8.6 Å thick, with its lowest 57% of atoms held and Al outermost. In rev-vdW-DF2 it had the lowest surface energy of 26 endings of 5 low-index faces that aren't polar, each in its smallest cell, at chemical potentials midway between those of the film's equilibria with its two neighbouring solids. In rev-vdW-DF2's tests of this slab with Cl, CO and an adatom, a finer k-mesh than the energies' moved an energy of adsorption by up to 0.03 eV (1.9%), a wider cell (where the site was the same) by 0.01 eV (0.7%), and more held layers by 0.05 eV (3.6%), where the percentages are of those energies' mean size. The film is taken to be this form of the crystal, though it may grow in another, or be amorphous.", "method": "Plane-wave PAW DFT in our DFT code. rev-vdW-DF2 made the structures and vibrations, from starts that learned potentials proposed, and r²SCAN+rVV10, optB88-vdW and RPBE are single points on those structures. optB88-vdW is close kin to rev-vdW-DF2, so their agreement shows little, and RPBE has no dispersion, so it binds large fragments too weakly. A star marks what is adsorbed. Each fragment is alone in its cell on a clean face, where a film that grows is crowded and rough. Energies are electronic, with no zero-point energy unless they say so. The slab is Al66Zr18, with its lowest 48 atoms held, in a cell of 1.47 nm² by 27.5 Å, with a dipole correction. Its k-mesh is 2×2 shifted for structures and 3×3 shifted for energies, which are extrapolated from a Gaussian smearing of 0.2 eV. Each energy had a search for lower electronic states. rev-vdW-DF2's also tested for a magnet, and the other methods have spin only where it found one. Wavenumbers are with the slab held still, so by the reduced mass the stretch of a bond to one of its atoms is too low, by up to about half where that atom is much the lighter. Reactants and products are each at their lowest found, and apart, from runs that aren't among those timed here. Atoms count as bonded within 1.22 times the sum of their covalent radii plus 0.1 Å, and hollows of different stacking aren't told apart.", "search": "The learned potential PET-MAD began 32 scans, and refined the lowest, which it also tried at 24 other places. Another learned potential climbed from 32 copies of the lowest tops. DFT tried 2 of the lowest paths, and a lower one may exist. Moves between sites and conformers are taken to be faster than the step. One calculator jumped between all these structures, which is the likely cause of any warning on its trajectory's energy.", "known_errors": ["Against 15 barriers of small molecules on Ru, Rh, Ir and NiAl, derived from measurements (three are those of functionals that match molecular beams, one of them RPBE), the mean absolute error was 0.41 eV (46% of the mean size) in rev-vdW-DF2, 0.50 (55%) in r²SCAN+rVV10, 0.35 (39%) in optB88-vdW and 0.16 (18%) in RPBE. On average rev-vdW-DF2 put the 7 from the gas 0.56 eV (77%) too low, the 5 splittings on the surface 0.29 eV (31%) too low and the 3 recombinations 0.28 eV (22%) too high. In rev-vdW-DF2, 29 differences between them of over 0.2 eV (0.87 on average) were 58% off, and 86% had the right sign. So rev-vdW-DF2 missed our pass mark (0.2 eV and 25%, with differences under 50% off and 85% right in sign). RPBE met it. Trends between faces are barely tested. No measured case had a halogen, a precursor or a large ligand, or was on Mo or a silicide.", "In all 26 whole reactions that were checked against tabulated enthalpies (of metal halides, carbonyls and RuO₄), all four methods put the way from the gaseous precursor to the film too far uphill, by a mean 1.6 to 1.9 eV a molecule (47% to 57% of the mean size). Their spread doesn't show this error, and how it's shared among the steps is unknown.", "A random 162 steps were searched again on PET-MAD alone, about three times as hard and from another seed. In rev-vdW-DF2 its top was over 0.1 eV lower (about 14% of a typical barrier) in 24, and that much higher in 11. Only 10 of the lower ones were converged saddles that lead to the products, and those were at most 0.5 eV lower.", "As a test of the program alone, VASP made r²SCAN+rVV10 single points on the same structures for 1099 steps of smaller fragments without spin. Its barriers differed from our DFT code's by a mean 0.004 eV (0.6% of their mean size), and by at most 0.03."], "outcome": "The top is a saddle that was converged on DFT's forces, with a negative curvature along its mode. DFT relaxations from its two sides gave the structures before and after it. Those could stop at 0.05 eV/Å, so either may be a shelf and no true minimum.", "top_above_the_reactants_eV": {"rev-vdW-DF2": 0.55, "r²SCAN+rVV10": 0.6, "optB88-vdW": 0.53, "RPBE": 0.51, "range": "0.09 eV, 16% of their mean size (0.07 eV without RPBE)"}, "reaction_energy_eV": {"rev-vdW-DF2": 0.24, "r²SCAN+rVV10": 0.21, "optB88-vdW": 0.23, "RPBE": 0.16, "range": "0.08 eV, 38% of their mean size (0.03 eV without RPBE)", "signs": "agree"}, "rates": {"about": "By transition-state theory, at kT/h over the highest in free energy of the top and the two sides, with no tunnelling, diffusion or count of equivalent paths. Where two fragments meet, a constant is per site, and is to be multiplied by both coverages. The adsorbate's atoms vibrate harmonically on a rigid slab, with imaginary modes and those under 50 cm⁻¹ raised to that, which understates the entropy of what is loosely bound.", "°C": [200, 300, 400], "forward": {"rev-vdW-DF2_zero_point_change_to_the_top_eV": -0.04, "rev-vdW-DF2_prefactor_over_the_top_at_300_°C_per_s": "5.3e+12", "log10_rate_constant_per_s": {"rev-vdW-DF2": [7.3, 8.3, 9.0], "r²SCAN+rVV10": [6.7, 7.8, 8.6], "optB88-vdW": [7.4, 8.4, 9.1], "RPBE": [7.7, 8.6, 9.3], "range": [1.0, 0.8, 0.7], "range_without_RPBE": [0.7, 0.6, 0.5]}}, "backward": {"rev-vdW-DF2_zero_point_change_to_the_top_eV": 0.0, "rev-vdW-DF2_prefactor_over_the_top_at_300_°C_per_s": "1.8e+12", "log10_rate_constant_per_s": {"rev-vdW-DF2": [9.1, 9.6, 10.0], "r²SCAN+rVV10": [8.2, 8.9, 9.4], "optB88-vdW": [9.0, 9.6, 10.0], "RPBE": [8.6, 9.3, 9.7], "range": [0.9, 0.7, 0.6], "range_without_RPBE": [0.9, 0.7, 0.6]}}}, "in_rev-vdW-DF2": {"apart": {"AlH(MeCp)*": "Al to 3 Al and 1 Zr; H to 1 Al", "AlH*": "Al to 5 Al", "(MeCp)*": "C to 1 Al (×2)"}, "along_the_path": {"before": {"eV_against_the_top_on_the_structures_mesh": -0.36, "parting_Al1–C7_Å": 2.2, "bonded": "Al to 4 Al and 1 Zr; H to 1 Al"}, "top": {"eV_against_the_top_on_the_structures_mesh": 0.0, "parting_Al1–C7_Å": 2.41, "bonded": "Al to 4 Al and 1 Zr; C to 1 Al"}, "after": {"eV_against_the_top_on_the_structures_mesh": -0.2, "parting_Al1–C7_Å": 3.38, "bonded": "Al to 3 Al and 1 Zr; C to 1 Al (×2)"}}, "at_the_top": {"bonds_to_the_slab_Å": {"Al1–Zr(s)": [2.75], "Al1–Al(s)": [2.83, 2.92, 3.02, 3.15], "C9–Al(s)": [2.21]}, "own_bonds_Å": {"C2–C6": 1.5, "Al1–C7": 2.41, "C6–C7": 1.42, "C7–C9": 1.46, "C9–C11": 1.45, "C6–C13": 1.42, "C11–C13": 1.4, "Al1–H15": 1.61}, "bader_charge_e": -0.69, "bader_charges_e": {"Al1": 0.8, "C2": 0.02, "C6": -0.03, "C7": -0.31, "C9": -0.41, "C11": -0.2, "C13": -0.05}, "work_function_eV": {"clean": 4.21, "with_it": 3.92}, "d_band_centre_of_the_bonded_atoms_when_clean_eV": 1.24, "largest_move_of_a_slab_atom_Å": 0.18, "wavenumbers_cm-1": "36i 54 60 78 92 119 149 156 233 255 305 330 383 539 583 596 614 730 744 773 807 856 914 960 980 1011 1014 1042 1185 1218 1311 1335 1363 1389 1429 1442 1474 1759 2916 2974 3026 3043 3062 3083 3111", "structure_Å": "Al1 0.00 0.00 1.24; C2 2.38 0.76 3.61; H3 3.14 0.42 2.88; H4 1.78 -0.12 3.90; H5 2.92 1.11 4.50; C6 1.52 1.86 3.06; C7 0.13 1.82 2.81; H8 -0.57 1.13 3.29; C9 -0.29 3.12 2.30; H10 -1.29 3.53 2.49; C11 0.90 3.94 2.31; H12 0.88 5.03 2.22; C13 1.99 3.15 2.71; H14 3.03 3.48 2.75; H15 -0.09 -1.12 2.40; Zr(s) 0.12 0.30 -1.49; Al(s) -0.48 2.76 0.12; Al(s) -2.45 0.75 0.04; Al(s) 2.73 -0.25 -0.30; Al(s) 0.73 -2.35 -0.33"}}, "run_times": ["a search for a fragment's poses with the learned potential PET-MAD (99 atoms): 879 s on 16 vCPUs (Intel Xeon).", "a search for a step's saddles with the learned potential PET-MAD (99 atoms): 1,556 s on 16 vCPUs (Intel Xeon).", "rev-vdW-DF2 search for a saddle and its ends in our DFT code, with the learned potential PET-MAD choosing the steps, 2 runs (99 atoms): 92 to 1,663 s each on 16 vCPUs (AMD EPYC, Intel Xeon).", "rev-vdW-DF2 relaxation of a slab in our DFT code (84 atoms): 34 s on 16 vCPUs (Intel Xeon).", "rev-vdW-DF2 single point on a slab in our DFT code, with a search for lower electronic states, 3 runs (84 to 99 atoms): 20 to 371 s each on 16 vCPUs (AMD EPYC).", "r²SCAN+rVV10 single point on a slab in our DFT code, with a search for lower electronic states, 2 runs (84 to 99 atoms): 112 to 147 s each on 16 vCPUs (AMD EPYC).", "optB88-vdW single point on a slab in our DFT code, with a search for lower electronic states, 2 runs (84 to 99 atoms): 71 to 123 s each on 16 vCPUs (AMD EPYC, Intel Xeon).", "RPBE single point on a slab in our DFT code, with a search for lower electronic states, 2 runs (84 to 99 atoms): 30 to 50 s each on 16 vCPUs (AMD EPYC, Intel Xeon).", "searches for saddles and their ends with a learned potential, and not DFT (99 atoms): 37 s on one shared H100.", "rev-vdW-DF2 force constants of an adsorbate by finite differences in our DFT code, 3 runs (99 atoms): 458 to 785 s each on 16 vCPUs (AMD EPYC, Intel Xeon)."]}